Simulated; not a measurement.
{"molecule": "PtCl2(CO)", "what": "The cross section and rate for the ionisation of carbonyldichloroplatinum by electrons, with its polarisability, in the gas", "formula": "CCl2OPt", "ligands": {"CO": "carbonyl"}, "about": "Each species is calculated as one molecule in vacuum, in its lowest form found. Molecules are chosen to fill series, and some have never been made.", "series": ["The ions of MCl2(CO), in the gas", "The ions of PtCl2L (L neutral), in the gas", "The ions of PtClₙ(CO), in the gas", "The ions of PtCl2(CO)ₙ, in the gas"], "method": {"structure": "The lowest form found of the neutral, a singlet, from starts that the learned potential OrbMol-v2 proposed. It was relaxed in ωB97X-D3(BJ), in PySCF.", "cross_section": "The binary-encounter-Bethe (BEB) model of Kim and Rudd (Phys. Rev. A 50, 3954), a formula with no fitted constant, on the binding and kinetic energies of Hartree–Fock orbitals from PySCF 2.15.1. Those are in def2-TZVP. The level with the largest share (93%) of the orbital that ωB97X-D3(BJ)'s ion lacks is moved to ωB97M-V's vertical ionisation energy, as is any that lies above that, and the others keep Hartree–Fock's energies, which are often too deep. The rates depend strongly on those levels, so they're rougher than the peak. It's the total over all the ions that a collision gives, but leaves out excitation followed by autoionisation. Orbitals of like energies are listed together. Atoms beyond Ne have that basis uncontracted, and SBKJC core potentials, after Huo and Kim (Chem. Phys. Lett. 319, 576). Ionisation from those cores is left out.", "on_G₀W₀'s_levels": "The same sum, on ωB97X-D3(BJ)'s orbitals in that basis, with their binding energies from PySCF's G₀W₀ (density-fitted, by analytic continuation), and with no level moved. Each estimates a band of the photoelectron spectrum, without spin–orbit coupling, though beyond about 20 eV a real band often breaks up into satellites. Levels that DFT puts deeper than 40 eV only keep DFT's energies, and are marked so. A level's make-up is Löwdin's, in the free atoms' orbitals.", "dipole_and_polarisability": "ωB97M-V without its VV10 term, in PySCF, with all electrons in x2c-TZVPPall and diffuse functions. The polarisability is the electronic part alone, from the dipole in small static fields."}, "checks_against_measurements": ["On 1 measured peak cross section of a transition metal's compound, BEB on Hartree–Fock's levels is off by 0.30 Å² (2.0%), but that is too few to judge. BEB on G₀W₀'s levels is off by 9.7%.", "The rates, and the cross sections away from the peak, aren't checked.", "On 23 measured first photoelectron bands of transition metals' compounds (mostly closed shells), G₀W₀ is off by a mean of 0.25 eV (2.6%) and at most 0.7 eV, which passes the limit of 5% that was set beforehand. Their deeper levels aren't checked.", "On 16 measured polarisabilities (of hydrides, halides, three metallocenes and OsO4), ωB97M-V is off by a mean of 0.31 Å³ (3.6%), which passes the limit of 6% that was set beforehand, as do its trends. It had no case like this one, so this counts as unchecked."], "vertical_ionisation_energy_eV": {"ωB97M-V": 10.06, "PBE0-D3(BJ)": 9.82, "r²SCAN-D4": 9.6, "B2GP-PLYP-D3(BJ)": 9.86, "CCSD(T)": 9.99}, "Hartree–Fock_orbitals_[binding_eV,kinetic_eV,electrons]": [[11.1, 38.7, 2, "moved to the ionisation energy"], [11.4, 34.0, 2], [12.6, 22.8, 2], [12.7, 29.2, 2], [12.8, 26.1, 2], [13.1, 46.5, 2], [14.7, 63.2, 2], [15.7, 50.9, 2], [16.1, 33.7, 2], [16.4, 55.4, 2], [19.7, 51.8, 4], [21.3, 60.0, 2], [24.3, 64.5, 2], [29.0, 15.3, 4], [43.1, 78.2, 2], [73.9, 63.8, 6], [123.9, 49.0, 2], [312.3, 436.1, 2], [564.1, 794.5, 2]], "BEB_cross_section_Å²": {"12 eV": 0.282, "15 eV": 1.6, "20 eV": 4.4, "30 eV": 8.64, "50 eV": 12.4, "70 eV": 13.3, "100 eV": 13.2, "200 eV": 10.7, "500 eV": 6.45, "1000 eV": 3.95}, "its_peak": {"eV": 80, "Å²": 13.4}, "BEB_rate_coefficient_for_Maxwellian_electrons_m³_per_s": {"kT = 2 eV": {"value": 2.3e-16, "with_the_methods'_highest_and_lowest_ionisation_energies": [2.3e-16, 2.7e-16]}, "kT = 3 eV": {"value": 2.2e-15, "with_the_methods'_highest_and_lowest_ionisation_energies": [2.2e-15, 2.3e-15]}, "kT = 5 eV": {"value": 1.6e-14, "with_the_methods'_highest_and_lowest_ionisation_energies": [1.6e-14, 1.6e-14]}, "kT = 10 eV": {"value": 8.6e-14, "with_the_methods'_highest_and_lowest_ionisation_energies": [8.6e-14, 8.8e-14]}}, "on_G₀W₀'s_levels": {"G₀W₀_levels_[binding_eV,kinetic_eV,electrons,make-up]": [[10.0, 43.0, 2, "68% Cl 3p, 31% Pt 5d"], [10.5, 36.4, 2, "80% Cl 3p"], [11.3, 48.0, 2, "61% Pt 5d, 21% Cl 3p"], [11.8, 23.4, 2, "96% Cl 3p"], [12.1, 27.9, 4, "86% Cl 3p"], [12.7, 62.6, 2, "83% Pt 5d"], [13.4, 45.4, 2, "68% Pt 5d, 32% Cl 3p"], [14.3, 52.4, 2, "62% Pt 5d, 20% Cl 3p"], [14.9, 33.6, 2, "57% Cl 3p, 30% Pt 5d"], [17.9, 52.0, 4, "55% O 2p, 32% C 2p"], [18.8, 65.6, 2, "50% O 2p"], [21.3, 60.8, 2, "32% C 2s, 21% O 2p"], [24.7, 15.6, 4, "90% Cl 3s"], [36.8, 79.4, 2, "56% O 2s"], [65.5, 64.6, 4, "100% Pt 5p", "DFT's"], [66.6, 64.1, 2, "98% Pt 5p", "DFT's"], [111.8, 50.2, 2, "98% Pt 5s", "DFT's"], [285.5, 435.4, 2, "99% C 1s", "DFT's"], [527.1, 793.7, 2, "100% O 1s", "DFT's"]], "BEB_cross_section_Å²": {"10 eV": 0.00356, "12 eV": 0.475, "15 eV": 2.45, "20 eV": 5.89, "30 eV": 10.8, "50 eV": 14.7, "70 eV": 15.6, "100 eV": 15.3, "200 eV": 12.3, "500 eV": 7.3, "1000 eV": 4.45}, "its_peak": {"eV": 76, "Å²": 15.6}, "BEB_rate_coefficient_for_Maxwellian_electrons_m³_per_s": {"kT = 2 eV": 3.6e-16, "kT = 3 eV": 3.1e-15, "kT = 5 eV": 2.1e-14, "kT = 10 eV": 1.1e-13}, "agreement": "Its first level, at 9.97 eV, is 2% below ωB97M-V's vertical ionisation energy without its spin–orbit shift. Its peak is 17% above that on Hartree–Fock's levels, and its rate at kT = 3 eV is 44% above theirs."}, "in_ωB97M-V": {"dipole_moment_D": 0.96, "mean_polarisability_Å³": 12.0}, "atoms_in_ωB97X-D3(BJ)_Å": "Pt 0.000 0.000 0.000; Cl 0.000 -2.245 -0.160; Cl -0.318 2.204 -0.331; C 0.970 0.127 1.499; O 1.582 0.205 2.445", "run_times": ["ωB97X-D3(BJ) relaxations of a neutral species, with its vibrations, and its single points in four functionals and with spin–orbit coupling, and its ions at that structure, its Hartree–Fock orbitals and its dipole in small fields, in PySCF (5 atoms): 598 s on 8 vCPUs (AMD EPYC).", "ωB97X-D3(BJ) single points of a neutral and its cation, with the neutral's Hartree–Fock orbitals and G0W0 levels, in PySCF (5 atoms): 70 s on 4 vCPUs (AMD EPYC)."]}